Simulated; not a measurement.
{"material": "amorphous Sn₄₀Ga₂₇In₂₄Zn₉ oxide", "family": "amorphous oxide semiconductors", "design": {"base": "Sn", "second": "Ga", "second_percent": 27, "third": "In", "third_percent": 24, "fourth": "Zn", "fourth_percent": 9}, "nominal_atomic_percent": {"Ga": 10.17, "In": 9.04, "O": 62.34, "Sn": 15.07, "Zn": 3.39}, "method": "One cell of this glass, which learned potentials quenched from the melt and DFT then relaxed. One cell's values scatter about the glass's. Springs kept the hot anions from pairing. So fast a quench leaves more disorder than a real glass has, and the composition may really crystallise or unmix. VASP then calculated the cells in r²SCAN+rVV10 at one k-point, without spin. A cell counts as relaxed if no force is over 0.15 eV/Å. A learned potential proposes how the ions follow a strain or a field, and directions in which it slides are pinned. That can leave one cell's modulus a fifth too high. The moduli are Voigt's averages, an upper bound. Neighbours are counted within 1.32 times the cation's usual distance to its three nearest anions, and their means are over the cations. The mean bond length averages each kind of bond's median. The formation energy is from the elements' crystals and molecules, whose runs had their own cutoff and k-meshes, with no correction. The electrons' responses are plain r²SCAN's. ε∞ is from our DFT code, by perturbation theory on a 3×3×3 mesh, with the cells as VASP had relaxed them. The ions' part of κ is VASP's, with Born charges from a finite field at one k-point. The spectrum is VASP's, of independent electrons on a 3×3×3 mesh, with the empty bands raised by HSE06's shift. Tauc's line is fitted where α is 30,000 to 200,000 per cm, and no gap is given where it ends well below the cells' lowest transitions. The index is at 633 nm, from our DFT code's ε∞, with that spectrum's dispersion.", "check_against_measurements": {"summary": "Against measurements on dense films and bulk glasses of oxides and oxynitrides, this method's mean error, and its root-mean-square error in a change, were: density 1% low and 5% (45 cases); Young's modulus 18% low and 21% (29 cases); index 1% high and 3% (34 cases); dielectric constant κ 3% low and 37% (76 cases); Tauc gap 13% low and 23% (31 cases, and 1 with no value). Over amorphous materials of all sorts, they were 1% high and 2% for 50 bond lengths, and 1% high and 13% for 53 coordination numbers. No formation energy or thermal conductivity was compared. Those cases had ε∞ from VASP's finite field at one k-point, so the index and κ with our DFT code's ε∞ haven't been compared with measurements.", "properties": {"density": {"bar": "met", "least_change_taken_as_resolved": "12%"}, "Young's modulus": {"bar": "missed, with an error in a change of 21% (23% among films), against a bar of 11% and 64% for predicting no change", "least_change_taken_as_resolved": "26%"}, "refractive index": {"bar": "missed, with an error in a change of 4.1% among films, against a bar of 3.5% and 19% for predicting no change", "least_change_taken_as_resolved": "7%"}, "dielectric constant κ": {"bar": "missed, with an error in a change of 37% (45% among films), against a bar of 15% and 90% for predicting no change", "least_change_taken_as_resolved": "57%"}, "mean bond length": {"bar": "missed, with an error in a change of 2.7% among films, against a bar of 2% and 22% for predicting no change", "least_change_taken_as_resolved": "4%"}, "mean coordination number": {"bar": "missed, with an error in a change of 13% (15% among films), against a bar of 10% and 69% for predicting no change", "least_change_taken_as_resolved": "17%"}}}, "atoms_in_the_cell": {"Ga": 11, "In": 9, "O": 63, "Sn": 15, "Zn": 3}, "density_g_per_cm3": 6.395, "youngs_modulus_gpa": 117.941, "mean_coordination": 5.368, "mean_bond_length_angstrom": 2.048, "formation_energy_ev_per_atom": -1.809, "static_dielectric_constant": 15.178, "refractive_index": 2.111, "bulk_modulus_gpa": 99.094, "shear_modulus_gpa": 45.305, "electronic_dielectric_constant": 4.244, "hse06_gap_between_levels_at_gamma_ev": 2.472, "failures": [], "structure_from_the_learned_potential": {"cubic_cell_side_angstrom": 10.767, "positions_angstrom": {"Ga": [[9.397, 10.38, 6.598], [6.601, 1.575, 6.133], [7.471, 4.593, 6.863], [9.479, 1.398, 2.004], [1.585, 3.677, 6.713], [4.244, 10.075, 10.762], [2.378, 7.603, 9.563], [8.074, 6.95, 10.697], [8.693, 6.577, 4.491], [0.839, 10.679, 3.878], [10.465, 5.757, 9.504]], "In": [[3.366, 9.346, 6.32], [4.203, 6.598, 1.245], [1.629, 0.971, 0.82], [10.551, 8.656, 0.965], [7.289, 3.52, 3.162], [2.105, 3.98, 10.298], [3.818, 1.521, 7.976], [8.23, 10.375, 10.61], [6.387, 8.231, 5.625]], "O": [[1.068, 1.456, 9.623], [10.269, 0.072, 0.746], [10.312, 0.407, 8.034], [5.936, 4.28, 7.915], [10.728, 6.666, 1.944], [5.969, 9.735, 10.157], [10.618, 3.046, 6.908], [3.615, 4.782, 0.737], [6.108, 3.266, 0.29], [3.888, 8.177, 10.535], [4.744, 1.406, 6.083], [7.81, 6.192, 6.093], [4.146, 6.358, 8.843], [0.872, 3.934, 1.507], [2.065, 7.993, 5.149], [5.426, 4.566, 2.812], [1.297, 9.096, 10.214], [9.033, 5.372, 0.033], [10.515, 6.752, 4.868], [5.398, 8.888, 7.544], [5.616, 9.678, 2.277], [2.05, 5.478, 6.768], [7.883, 0.42, 1.646], [8.489, 1.647, 3.698], [8.357, 8.459, 1.014], [10.346, 3.767, 4.06], [4.907, 7.18, 3.097], [7.369, 6.967, 8.877], [4.7, 9.183, 4.837], [8.414, 1.295, 6.69], [10.688, 8.889, 7.233], [1.863, 2.682, 5.209], [0.193, 3.942, 9.451], [2.318, 0.234, 7.007], [8.417, 3.773, 8.272], [8.444, 1.678, 9.854], [5.768, 1.994, 2.886], [6.028, 1.493, 8.246], [2.33, 5.449, 3.658], [1.492, 6.087, 9.989], [8.356, 5.38, 3.083], [2.62, 7.894, 2.17], [7.59, 7.935, 3.925], [2.95, 3.453, 8.091], [3.39, 10.722, 9.29], [8.208, 9.694, 8.7], [9.793, 7.593, 9.847], [10.424, 0.397, 5.193], [0.358, 9.122, 3.004], [3.26, 10.542, 1.454], [6.194, 6.979, 0.434], [8.829, 3.101, 1.608], [0.583, 1.412, 2.697], [3.228, 2.285, 0.202], [7.434, 3.304, 5.449], [10.186, 6.253, 7.682], [8.311, 8.848, 6.319], [6.799, 10.744, 5.119], [2.297, 8.237, 7.83], [4.894, 6.582, 5.927], [3.185, 2.625, 2.94], [4.221, 4.085, 5.541], [2.654, 10.638, 4.174]], "Sn": [[6.927, 2.968, 9.353], [0.91, 7.165, 6.594], [4.545, 3.127, 1.531], [5.548, 7.752, 9.294], [8.959, 7.916, 7.974], [1.474, 3.512, 3.403], [1.176, 7.24, 3.455], [4.171, 5.133, 7.268], [1.279, 10.344, 8.605], [9.838, 4.811, 1.803], [4.354, 5.572, 4.23], [3.771, 9.304, 3.075], [10.038, 2.287, 8.754], [9.576, 2.304, 5.287], [6.758, 0.303, 3.219]], "Zn": [[6.443, 10.377, 8.286], [6.752, 7.998, 2.223], [3.584, 1.794, 4.662]]}}, "structure_relaxed_by_dft": {"cubic_cell_side_angstrom": 10.751, "positions_angstrom": {"Ga": [[9.378, 10.354, 6.605], [6.597, 1.56, 6.124], [7.459, 4.592, 6.864], [9.45, 1.38, 1.981], [1.554, 3.678, 6.723], [4.264, 10.064, 0.031], [2.393, 7.595, 9.518], [8.057, 6.919, 10.668], [8.675, 6.578, 4.471], [0.82, 10.653, 3.879], [10.456, 5.739, 9.476]], "In": [[3.304, 9.469, 6.219], [4.168, 6.593, 1.214], [1.634, 0.975, 0.832], [10.54, 8.628, 0.956], [7.276, 3.511, 3.136], [2.113, 3.964, 10.273], [3.819, 1.529, 8.04], [8.216, 10.342, 10.578], [6.369, 8.234, 5.624]], "O": [[1.082, 1.462, 9.622], [10.252, 0.065, 0.753], [10.297, 0.392, 8.054], [5.914, 4.27, 7.917], [10.711, 6.632, 1.926], [5.985, 9.72, 10.145], [10.576, 3.031, 6.899], [3.612, 4.763, 0.729], [6.146, 3.286, 0.352], [3.891, 8.176, 10.518], [4.746, 1.369, 6.126], [7.811, 6.191, 6.091], [4.129, 6.371, 8.817], [0.867, 3.9, 1.488], [2.104, 7.934, 5.12], [5.414, 4.559, 2.826], [1.283, 9.062, 10.196], [9.014, 5.334, 0.02], [10.502, 6.736, 4.859], [5.395, 8.888, 7.527], [5.58, 9.658, 2.237], [2.067, 5.476, 6.759], [7.824, 0.435, 1.611], [8.474, 1.63, 3.681], [8.35, 8.439, 1.004], [10.314, 3.761, 4.054], [4.872, 7.179, 3.069], [7.349, 6.934, 8.839], [4.704, 9.162, 4.817], [8.388, 1.287, 6.713], [10.672, 8.862, 7.205], [1.874, 2.697, 5.214], [0.207, 3.925, 9.425], [2.29, 0.322, 7.029], [8.41, 3.785, 8.282], [8.439, 1.673, 9.854], [5.738, 1.985, 2.92], [6.002, 1.503, 8.322], [2.314, 5.421, 3.643], [1.507, 6.073, 9.958], [8.335, 5.369, 3.065], [2.584, 7.875, 2.138], [7.555, 7.927, 3.904], [2.952, 3.464, 8.087], [3.387, 10.677, 9.297], [8.199, 9.658, 8.666], [9.772, 7.565, 9.813], [10.394, 0.406, 5.198], [0.315, 9.091, 3.004], [3.236, 10.525, 1.471], [6.18, 6.948, 0.421], [8.811, 3.087, 1.589], [0.586, 1.418, 2.704], [3.264, 2.262, 0.183], [7.424, 3.294, 5.44], [10.192, 6.223, 7.646], [8.303, 8.822, 6.284], [6.804, 10.715, 5.105], [2.309, 8.285, 7.792], [4.912, 6.535, 5.912], [3.186, 2.623, 2.939], [4.246, 4.058, 5.505], [2.615, 10.533, 4.215]], "Sn": [[6.934, 2.981, 9.379], [0.931, 7.167, 6.576], [4.543, 3.124, 1.534], [5.545, 7.757, 9.264], [8.94, 7.872, 7.932], [1.451, 3.471, 3.393], [1.164, 7.218, 3.439], [4.164, 5.121, 7.256], [1.293, 10.327, 8.607], [9.82, 4.789, 1.793], [4.329, 5.585, 4.211], [3.744, 9.272, 3.069], [10.022, 2.272, 8.748], [9.536, 2.3, 5.28], [6.729, 0.279, 3.203]], "Zn": [[6.436, 10.375, 8.266], [6.734, 7.971, 2.194], [3.755, 2.145, 4.737]]}}, "run_times": ["r²SCAN response to a field in our DFT code, 4 runs (98 to 101 atoms): 33 to 35 s each on one H100."]}